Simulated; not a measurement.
{"series": "Mg in place of the oxide's cation at the interface, for monoclinic HfO₂ between electrodes, by the electrode", "what_changes": "the electrode", "about": "These values are gathered from the members' own records, and the series may have further members that aren't given here. A pair of members is compared in the methods that have both. The methods disagree on it if two put it in opposite orders, each by more than any stated margin, and it's otherwise too close to tell if one is within that margin. Signs are counted likewise. A percentage is null where the mean size is within the margin. Agreement between methods doesn't show that they're right.", "quantities": [{"quantity": "the formation energy at the electrode's Fermi level, with atoms from their elements, in eV", "methods_and_checks": ["Plane-wave PAW DFT, with waves that fade out about a cutoff of 510 eV and end at 561, a shifted 2×2×1 k-mesh and 0.2 eV of Gaussian smearing, extrapolated to none. The meta-GGA r²SCAN relaxed all the atoms, and so did the screened hybrid HSE06 for a defect that was put over 3.5 Å into the oxide. The other values, with the meta-GGA LAK's and the GGA PBEsol's, are single points on r²SCAN's structures. Each functional's last run had a search for lower electronic states, and a free spin unless a note says otherwise. A hybrid gives the oxide the widest gap of these, and is the least suited to the metal. Against 10 measured barriers for electrons, in stacks with stoichiometric interfaces, HSE06 was 1.34 eV off on average (42% of their size), mostly too low. That failed our check, as it did no better between like cases than predicting no change. Against 8 measured barriers for electrons, in stacks with oxidised interfaces, HSE06 was 0.80 eV off on average (25% of their size), mostly too low. That failed our check, as it did no better between like cases than predicting no change. A defect's shift of the barrier had the measured sign in 9 of 9 cases in HSE06, as a median over sites, though 7 of those medians were under 0.1 eV. No formation energy or size of a shift was checked. The members also differ in their sites' own bonding. Each stack has its own density, of 6 to 11 × 10¹³ defects per cm², and no energy is corrected to a lone defect."], "members": [{"member": "Mo(110) with 5.6 more O per nm², on the oxide's (010) face, 3.2 Å from the electrode's outer plane at interface 1, in the monoclinic HfO₂, where Hf91 had seven O", "HSE06": 2.35, "LAK": 2.12, "r²SCAN": 2.21, "PBEsol": 2.06}, {"member": "Mo(110), on the oxide's (010) face, 2.8 Å from the electrode's outer plane at interface 1, where Hf84 had five O and one Mo", "note": "In r²SCAN O80 has left its site, 2.1 Å from the electrode's outer plane at interface 1, for a place 1.8 Å away and 1.2 Å from the electrode's outer plane at interface 1. So the values are of the defect together with that rearrangement. The barrier's shift is this form's, and not the defect's in general. In r²SCAN another form, in which no atom has left its site, is 0.13 eV higher, and at this cell's density shifts it by +0.16 eV instead of +0.03.", "HSE06": 1.17, "LAK": 1.28, "r²SCAN": 1.25, "PBEsol": 1.16}, {"member": "TiN(001) with 3.7 more O per nm², on the oxide's (010) face, 3.2 Å from the electrode's outer plane at interface 1, in the monoclinic HfO₂, where Hf131 had six O", "HSE06": 1.78, "LAK": 1.77, "r²SCAN": 1.98, "PBEsol": 2.18}, {"member": "TiN(001) with 7.5 more O per nm², on the oxide's (010) face, 3.1 Å from the electrode's outer plane at interface 1, in the monoclinic HfO₂, where Hf130 had seven O", "note": "In r²SCAN the bonding also changed over 5 Å from the defect (N99–Ti103), which is particular to this model, and the bands' shifts include that dipole. In HSE06 the spins of far atoms differ from the clean stack's, which adds noise to that energy.", "HSE06": 3.09, "LAK": 2.94, "r²SCAN": 3.2, "PBEsol": 3.38}, {"member": "TiN(001), on the oxide's (010) face, 3.2 Å from the electrode's outer plane at interface 1, in the monoclinic HfO₂, where Hf136 had seven O", "note": "The clean oxide has filled states of its own in its gap, 0.6 eV under the Fermi level in r²SCAN. The electrode has drawn O outwards, so that the oxide's outer layers are rebuilt and have O vacancies of their own. ", "HSE06": 1.03, "LAK": 0.83, "r²SCAN": 1.08, "PBEsol": 1.32}, {"member": "Ti₃AlC(001), on the oxide's (001) face, 2.9 Å from the electrode's outer plane at interface 1, where Hf114 had six O", "note": "In PBEsol the oxide's inner atoms hold a little charge at the Fermi level, in the tails of the electrode's states or in states of their own. With a free spin HSE06 makes a false magnet of this electrode (0.12 μB on its average atom), so its values here have no spin. In LAK and r²SCAN the spins of far atoms differ from the clean stack's, which adds noise to that energy.", "HSE06": 0.24, "LAK": 0.45, "r²SCAN": 0.42, "PBEsol": 0.41}], "agreement": {"margin": 0.05, "all methods": {"on_each_member's_sign": {"agree": 6, "disagree": 0}, "on_each_pair's_order": {"agree": 13, "disagree": 2}}, "LAK against HSE06": {"on_each_member's_sign": {"agree": 6, "disagree": 0}, "on_each_pair's_order": {"agree": 15, "disagree": 0}, "mean_difference": -0.045, "mean_absolute_difference_as_percent_of_the_mean_size": 9.4, "mean_absolute_difference_in_changes_between_members_as_percent_of_their_mean_size": 17.4}, "r²SCAN against HSE06": {"on_each_member's_sign": {"agree": 6, "disagree": 0}, "on_each_pair's_order": {"agree": 15, "disagree": 0}, "mean_difference": 0.08, "mean_absolute_difference_as_percent_of_the_mean_size": 7.9, "mean_absolute_difference_in_changes_between_members_as_percent_of_their_mean_size": 11.3}, "PBEsol against HSE06": {"on_each_member's_sign": {"agree": 6, "disagree": 0}, "on_each_pair's_order": {"agree": 13, "disagree": 2}, "mean_difference": 0.142, "mean_absolute_difference_as_percent_of_the_mean_size": 15.0, "mean_absolute_difference_in_changes_between_members_as_percent_of_their_mean_size": 23.8}}}, {"quantity": "the shift of the electron barrier at the nearer interface, scaled in proportion to 10¹⁴ defects per cm², in eV", "methods_and_checks": ["Plane-wave PAW DFT, with waves that fade out about a cutoff of 510 eV and end at 561, a shifted 2×2×1 k-mesh and 0.2 eV of Gaussian smearing, extrapolated to none. The meta-GGA r²SCAN relaxed all the atoms, and so did the screened hybrid HSE06 for a defect that was put over 3.5 Å into the oxide. The other values, with the meta-GGA LAK's and the GGA PBEsol's, are single points on r²SCAN's structures. Each functional's last run had a search for lower electronic states, and a free spin unless a note says otherwise. A hybrid gives the oxide the widest gap of these, and is the least suited to the metal. Against 10 measured barriers for electrons, in stacks with stoichiometric interfaces, HSE06 was 1.34 eV off on average (42% of their size), mostly too low. That failed our check, as it did no better between like cases than predicting no change. Against 8 measured barriers for electrons, in stacks with oxidised interfaces, HSE06 was 0.80 eV off on average (25% of their size), mostly too low. That failed our check, as it did no better between like cases than predicting no change. A defect's shift of the barrier had the measured sign in 9 of 9 cases in HSE06, as a median over sites, though 7 of those medians were under 0.1 eV. No formation energy or size of a shift was checked. The members also differ in their sites' own bonding. Each stack has its own density, of 6 to 11 × 10¹³ defects per cm², and no energy is corrected to a lone defect."], "members": [{"member": "Mo(110) with 5.6 more O per nm², on the oxide's (010) face, 3.2 Å from the electrode's outer plane at interface 1, in the monoclinic HfO₂, where Hf91 had seven O", "HSE06": 0.51, "LAK": 0.47, "r²SCAN": 0.46, "PBEsol": 0.41}, {"member": "Mo(110), on the oxide's (010) face, 2.8 Å from the electrode's outer plane at interface 1, where Hf84 had five O and one Mo", "note": "In r²SCAN O80 has left its site, 2.1 Å from the electrode's outer plane at interface 1, for a place 1.8 Å away and 1.2 Å from the electrode's outer plane at interface 1. So the values are of the defect together with that rearrangement. The barrier's shift is this form's, and not the defect's in general. In r²SCAN another form, in which no atom has left its site, is 0.13 eV higher, and at this cell's density shifts it by +0.16 eV instead of +0.03.", "HSE06": 0.04, "LAK": 0.02, "r²SCAN": 0.03, "PBEsol": 0.02}, {"member": "TiN(001) with 3.7 more O per nm², on the oxide's (010) face, 3.2 Å from the electrode's outer plane at interface 1, in the monoclinic HfO₂, where Hf131 had six O", "HSE06": 0.29, "LAK": 0.24, "r²SCAN": 0.22, "PBEsol": 0.19}, {"member": "TiN(001) with 7.5 more O per nm², on the oxide's (010) face, 3.1 Å from the electrode's outer plane at interface 1, in the monoclinic HfO₂, where Hf130 had seven O", "note": "In r²SCAN the bonding also changed over 5 Å from the defect (N99–Ti103), which is particular to this model, and the bands' shifts include that dipole. In HSE06 the spins of far atoms differ from the clean stack's, which adds noise to that energy.", "HSE06": 0.33, "LAK": 0.34, "r²SCAN": 0.33, "PBEsol": 0.3}, {"member": "TiN(001), on the oxide's (010) face, 3.2 Å from the electrode's outer plane at interface 1, in the monoclinic HfO₂, where Hf136 had seven O", "note": "The clean oxide has filled states of its own in its gap, 0.6 eV under the Fermi level in r²SCAN. The electrode has drawn O outwards, so that the oxide's outer layers are rebuilt and have O vacancies of their own. ", "HSE06": 0.47, "LAK": 0.44, "r²SCAN": 0.42, "PBEsol": 0.36}, {"member": "Ti₃AlC(001), on the oxide's (001) face, 2.9 Å from the electrode's outer plane at interface 1, where Hf114 had six O", "note": "In PBEsol the oxide's inner atoms hold a little charge at the Fermi level, in the tails of the electrode's states or in states of their own. With a free spin HSE06 makes a false magnet of this electrode (0.12 μB on its average atom), so its values here have no spin. In LAK and r²SCAN the spins of far atoms differ from the clean stack's, which adds noise to that energy.", "HSE06": 0.4, "LAK": 0.4, "r²SCAN": 0.38, "PBEsol": 0.33}], "agreement": {"margin": 0.02, "all methods": {"on_each_member's_sign": {"agree": 5, "disagree": 0, "too_close_to_tell": 1}, "on_each_pair's_order": {"agree": 15, "disagree": 0}}, "LAK against HSE06": {"on_each_member's_sign": {"agree": 5, "disagree": 0, "too_close_to_tell": 1}, "on_each_pair's_order": {"agree": 15, "disagree": 0}, "mean_difference": -0.0217, "mean_absolute_difference_as_percent_of_the_mean_size": 7.4, "mean_absolute_difference_in_changes_between_members_as_percent_of_their_mean_size": 14.5}, "r²SCAN against HSE06": {"on_each_member's_sign": {"agree": 6, "disagree": 0}, "on_each_pair's_order": {"agree": 15, "disagree": 0}, "mean_difference": -0.0333, "mean_absolute_difference_as_percent_of_the_mean_size": 9.8, "mean_absolute_difference_in_changes_between_members_as_percent_of_their_mean_size": 16.9}, "PBEsol against HSE06": {"on_each_member's_sign": {"agree": 5, "disagree": 0, "too_close_to_tell": 1}, "on_each_pair's_order": {"agree": 15, "disagree": 0}, "mean_difference": -0.0717, "mean_absolute_difference_as_percent_of_the_mean_size": 21.1, "mean_absolute_difference_in_changes_between_members_as_percent_of_their_mean_size": 23.3}}}]}